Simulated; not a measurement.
{"formula": "AgZnRhF6", "space_group": "P-31c", "property": "spin–orbit splittings at the band edges", "method": {"name": "r²SCAN with spin–orbit coupling", "program": "dft", "known_error": "In our tests on 11 semiconductors with no atom heavier than tellurium, r²SCAN's split-off energies were typically 5% under the measured ones (in Carrier and Wei, arXiv:cond-mat/0403409), while its gaps are usually too narrow, and its spin splittings have had only one test against measurement (Sakano et al., arXiv:1205.3005)."}, "notes": ["The bands, and so the gap, were made self-consistent with spin–orbit coupling, with no atom moved.", "The crystal has an inversion, which with time reversal keeps every level twofold, so no band's spins are split.", "Coordinates of k are in the reciprocal axes of the conventional cell.", "The remaining notes are on the crystal's structure and ground state.", "r²SCAN puts Cu's and Ag's filled d levels too high, so such a compound's gap is typically 1 to 2 eV too narrow, and can close."], "values": {"r²SCAN_gap_without_the_coupling_eV": 2.22, "r²SCAN_gap_with_the_coupling_eV": 2.18, "valence_top_at": "Γ", "conduction_bottom_at": "near k = (0.44, −0.21, 0.38)", "valence_spin_splitting_meV": 0, "valence_spin_splitting_coefficient_α_eV_Å": 0, "conduction_spin_splitting_meV": 0, "conduction_spin_splitting_coefficient_α_eV_Å": 0}, "structure": {"cell": {"a": 5.325, "c": 10.291}, "sites": [["Ag", "2b", 0, 0, 0], ["Zn", "2c", "1/3", "2/3", 0.25], ["Rh", "2d", "2/3", "1/3", 0.25], ["F", "12i", 0.0075, 0.363, 0.6463]], "relaxed_in": "r²SCAN", "starting_structure": "a calculated one from the Alexandria database"}, "ground_state": {"method": "r²SCAN", "program": "dft", "energy_above_hull_meV_per_atom": 19, "magnetic_order": "none"}, "notes_on_the_results": {"notes": ["Without the coupling, neither edge is a threefold level that lies clear of the other bands, so no split-off energy is given."]}, "run_times": {"this_property": ["r²SCAN+SOC single point with band energies (18 atoms, 48 k-points, with a search for the band edges over many further k-points): 13 s on 16 vCPUs (AMD EPYC)."]}}